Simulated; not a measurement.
{"formula": "LuCoC2", "space_group": "Amm2", "property": "relaxed structure and ground state", "method": {"name": "HSEsol", "program": "dft", "in_general": "The crystal is relaxed with density functional theory in a plane-wave PAW code, using HSEsol, a hybrid of PBEsol with a quarter of exact exchange at short range, with spin. DFT starts from a learned potential's guess (PET-MAD or PET-OMat) where that lies near the starting structure, and from the starting structure too where the guess goes far. A few collinear magnetic orders are tried wherever a moment survives, and the relaxation keeps the starting symmetry unless such an order lowers it. All this is at 0 K, for perfectly ordered crystals, without zero-point energy, spin–orbit coupling, a Hubbard U or long-range dispersion forces. Here r²SCAN relaxes each crystal first and searches its magnetic orders. HSEsol then relaxes it again on a coarser k-mesh, and its energy is corrected to the usual mesh by the change that r²SCAN shows between the two. In HSE06, where we tested it, that leaves an error of about 2 meV per atom in an insulator, and up to 20 in a metal. Where both functionals give a crystal no moments and a gap of over 0.15 eV, and r²SCAN shows that the coarser mesh displaces its structure, that is corrected in the same way.", "caveats": ["The hcp Co that was compared keeps the crystal's symmetry. In our tests in HSE06, a state of its d orbitals with lower symmetry lay up to 0.11 eV per atom below that, though still above fcc Co.", "HSEsol keeps HSE06's screening length, which HSE06's authors chose partly by its agreement with 13 solids' measured band gaps."]}, "notes": ["HSEsol began from r²SCAN's result, and ran on a coarser k-mesh. Its energy is corrected to the usual mesh by the change that r²SCAN shows between the two, which in a metal leaves it uncertain by 5 to 20 meV per atom.", "The hcp Co that was compared keeps the crystal's symmetry. In our tests in HSE06, a state of its d orbitals with lower symmetry lay up to 0.11 eV per atom below that, though still above fcc Co."], "values": {"volume_Å3_per_atom": 11.0, "density_g_per_cm3": 9.74, "formation_energy_eV_per_atom": -0.263, "band_gap_eV": 0.0, "magnetic_order": "none"}, "structure": {"cell": {"a": 3.382, "b": 4.397, "c": 5.916}, "sites": [["Lu", "2a", 0, 0, 0], ["Co", "2b", 0.5, 0, 0.3843], ["C", "4e", 0.5, 0.155, 0.6886]], "relaxed_in": "HSEsol", "starting_structure": "a calculated one from the Materials Project", "before_relaxation": {"space_group": "Amm2", "cell": {"a": 3.413, "b": 4.445, "c": 5.909}, "sites": [["Lu", "2a", 0, 0, 0], ["Co", "2b", 0.5, 0, 0.3832], ["C", "4e", 0.5, 0.1548, 0.6931]]}}, "notes_on_the_results": {"notes": ["Relaxed LuCoC₂: space group Amm2, 4 atoms in the primitive cell, 11.00 Å³ per atom, 9.74 g/cm³", "Neighbours: Lu has 8 C (4 at 2.53 and 4 at 2.59 Å) and 6 Co (2 at 2.83 and 4 at 2.86 Å). Co has 4 C (2 at 1.91 and 2 at 1.92 Å) and 6 Lu (2 at 2.83 and 4 at 2.86 Å). C has 1 C at 1.36 Å, 2 Co at 1.91 and 1.92 Å and 4 Lu (2 at 2.53 and 2 at 2.59 Å). The shortest Lu–Lu distance is 3.38 Å and Co–Co 3.38 Å.", "Formation energy: −0.263 eV per atom, from hcp Lu (space group P6_3/mmc, ferromagnetic in the lowest state that our search found in HSEsol, unlike the real metal), ferromagnetic fcc Co (space group Fm-3m; HSEsol puts this form 172 meV per atom lower than hcp Co) and graphite (space group P6_3/mmc).", "Magnetism: no moments. No lower state with moments came from a search in r²SCAN, or from a start with high spins in HSEsol.", "r²SCAN had relaxed the crystal to 11.27 Å³ per atom.", "Band gap (HSEsol): none, so it is a metal."]}, "run_times": {"this_calculation": ["r²SCAN single point, 15 runs: from 6 s (4 atoms, 192 k-points, spin-polarised) to 23 s (4 atoms, 4,500 k-points) on 4 vCPUs (AMD EPYC), summing to 3.0 min.", "r²SCAN relaxation (4 atoms, 900 k-points, 5 steps): 14 s on 4 vCPUs (AMD EPYC).", "r²SCAN relaxation (4 atoms, 4,500 k-points, 5 steps): 13 s on 16 vCPUs (AMD EPYC).", "HSEsol single point, 3 runs (4 atoms, 9×9×9 k-mesh): from 93 s to 6.5 min (spin-polarised) on 16 vCPUs, summing to 13 min.", "HSEsol relaxation, 3 runs (4 atoms, 9×9×9 k-mesh, 7 steps): from 5.6 min to 24 min (spin-polarised) on 16 vCPUs (AMD EPYC), summing to 45 min.", "Together these used 16 vCPU-hours."]}}